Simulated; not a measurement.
{"formula": "CuCdGaS3", "space_group": "Cm", "property": "point defect", "of": {"defect": "Cu vacancy"}, "method": {"name": "r²SCAN supercell at one k-point, searched from several starting structures in PBEsol, corrected for its size, and set against HSE06's band edges", "program": "VASP 6.6.1, with our DFT code for the band edges and the permittivity, and pydefect 0.10.1 for the correction", "known_error": "This sort of defect wasn't checked systematically, but donors' levels deeper than 0.1 eV were 0.4 eV from measured ones on average, and anion vacancies' 0.6 eV, and localised holes were up to 0.8 eV too deep; formation energies were 0.5 eV off for Schottky and Frenkel pairs, nearly all in halides, and a like calculation of neutral oxygen vacancies was 0.8 eV off."}, "notes": ["Charges from +1 to −1 were calculated, in a supercell of 48 atoms whose images lie 9.5 Å apart. There, at one mean-value k-point, away from Γ, VASP relaxed six defect structures with PBEsol, and then, with r²SCAN, the best at each charge that the defect held. A relaxation stops, often at its first step in the second functional, once it is predicted to gain under 4 meV more in the first or 8 meV in the second, and that gain is counted. One that runs out of steps may have up to 50 meV left. The size correction (after Kumagai and Oba) uses a static permittivity of 9.8 to 11.1 by axis.", "The remaining notes are on the crystal's structure and ground state.", "r²SCAN puts Cu's and Ag's filled d levels too high, so such a compound's gap is typically 0.6 to 1.1 eV too narrow, and can close."], "caution": "Some of these results are doubtful; see the notes after them.", "structure": {"cell": {"a": 12.859, "b": 3.847, "c": 5.548, "beta": 115.39}, "sites": [["Cu", "2a", 0, 0, 0], ["Cd", "2a", 0.3315, 0, 0.3166], ["Ga", "2a", 0.6579, 0, 0.6318], ["S", "2a", 0.1497, 0, 0.87], ["S", "2a", 0.5075, 0, 0.2279], ["S", "2a", 0.8307, 0, 0.6121]], "relaxed_in": "r²SCAN", "starting_structure": "a calculated one, made by putting other elements into a structure from the Materials Project or the Crystallography Open Database and relaxing it with the learned potential PET-OMat"}, "values": {"host_band_gap_eV": 1.42, "stable_charges": [0, -1], "further_charges_may_be_stable": true, "transition_levels": [{"charges": "0/-1", "above_valence_band_eV": 0.19, "below_conduction_band_eV": 1.23}], "formation_energy_with_fermi_level_at_valence_band_top_eV": {"0": 0.55, "-1": 0.74}, "formation_energy_with_fermi_level_in_mid_gap_eV": 0.03, "growth_for_these_energies": {"favours_the_defect": "most", "chemical_potentials_from_elements_at_0_K_eV": {"Cu": -0.7}, "in_equilibrium_with": ["the phases into which the crystal would decompose, in its place", "elemental S", "solid CdS from the Materials Project", "solid CuGaS₂ from the Materials Project", "solid CdGa₂S₄ from the Materials Project"]}, "opposite_growth": {"chemical_potentials_from_elements_at_0_K_eV": {"Cu": 0.0}, "in_equilibrium_with": ["the phases into which the crystal would decompose, in its place", "elemental Cu"], "adds_to_formation_energy_eV": 0.7}, "unpaired_electrons": {"0": 1, "-1": 0}}, "ground_state": {"method": "r²SCAN", "program": "our DFT code", "energy_above_hull_meV_per_atom": 28, "magnetic_order": "none"}, "notes_on_the_results": {"notes": ["Aligned by the mean electrostatic potential, HSE06's valence-band top lies 0.68 eV below r²SCAN's, and its conduction-band bottom 0.17 eV above r²SCAN's, whose gap is 0.57 eV with the supercell's settings. Unless it is said below, a deep level stays put while those edges move, so its depth changes by that edge's shift.", "At the level (0/−1) the hole is localised on and around one Cu (one with 4 S neighbours). Its energy is taken from the orbital that it empties, in the distorted cell with that orbital filled, since r²SCAN would spread it out, and moves with the valence-band top from r²SCAN to HSE06. In our tests holes that spread this far over their neighbours came out 0.2 to 0.3 eV too deep in a cell of the usual size. So this acceptor may really be shallow. It isn't known whether the defect can turn positive, since no starting structure put a second hole into the first one's distortion.", "At a charge of −1, its 4 nearest S (at first 2.28 to 2.33 Å away) move about 0.05 Å inwards. At a charge of 0 the defect has the localised hole. 28% of its orbital is on one Cu, with 40% in all on two more Cu and 13% in all on two S nearby. The first Cu's 4 bonds to S, of 2.29 to 2.32 Å, change by between −0.01 and +0.04 Å.", "These energies put the crystal 28 meV per atom above its competing phases of other formulas, which is within the functional's error, so it is taken as level with them, which narrows the chemical potentials' range or fixes them.", "The following capture's numbers are only for information, and aren't settled, since the carrier is loosely trapped, and in GaN such a one's emission came out 0.8 eV too low. At a charge of 0 the defect can capture an electron from the conduction-band bottom, which frees 1.23 eV. The atoms then move, by 1.8 amu^½ Å in mass-weighted distance, and give 0.16 eV to phonons, so the emission peaks at 1.06 eV. Of that relaxation, 0.09 eV is the correction for the cell's size, mostly for the ions' polarisation beyond it. The motion and its forces are only those within the cell. They relax too little within the cell for the phonons' energy to be told from noise, but by a classical estimate the band is 0.22 eV wide at half its height at 300 K. As it came, that energy is 26 meV, for a Huang–Rhys factor of 6.3, which is only for information. The two states' parabolas cross 1.7 eV up, which is the classical barrier to capture without light. Any error in HSE06's gap passes into these energies.", "With the Fermi level less than 0.68 eV below the conduction-band bottom its energy is below zero, so it would form until it had pushed the Fermi level back."]}, "run_times": {"this_property": ["Our DFT code, r²SCAN single point (6 atoms, 64 k-points): 9 s on 4 vCPUs (AMD EPYC).", "Our DFT code, HSE06 single point with band energies (6 atoms, 135 k-points, bands at 1 k-point): 70 s on 16 vCPUs (AMD EPYC).", "Our DFT code, r²SCAN single point with band energies (6 atoms, 144 k-points, bands at 4 k-points): 10 s on 4 vCPUs (AMD EPYC).", "Our DFT code, r²SCAN DFPT Γ-point phonons, permittivity and Born charges with their ground state (6 atoms, 320 k-points, further k-points of its own for the field's response): 63 s on 16 vCPUs (AMD EPYC).", "pydefect, finite-size charge corrections, 10 runs: 2 to 3 s each on 4 vCPUs (AMD EPYC), summing to 23 s.", "Its runs, timed or not, include those on the perfect crystal, and any on an element, but not those behind its hull of competing phases."]}}